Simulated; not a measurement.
{"formula": "Mn4Co8GaSi3", "space_group": "R-3m", "property": "orbital make-up of the electronic states", "method": {"name": "r²SCAN, with Löwdin's projections of the states", "program": "our DFT code", "known_error": "In our tests on 61 crystals, our DFT code and VASP agreed within 0.05 eV on a centre and 1 point on a share nine times in ten, but another choice of orbitals often changes a share by 10 to 60% of itself, and typically moves a centre by 0.1 eV, or by 0.3 for an early metal's d and 0.7 for a metal's p."}, "notes": ["Our DFT code projects the states on free atoms' orbitals, made orthogonal by Löwdin's method, and our own script averages over energy, so counts and shares are approximate.", "A shell's centre is the mean energy of the middle 80% of its filled states, over all its element's atoms, and its marks are the means around their 10% and 90% points. Its count includes its share of the bonds, so a formally empty shell has one too.", "Energies are from the Fermi level, and states are counted down to −12 eV, or −17 for Ga 4s, Ga 4p and Si 3p. A shell may have gaps between its marks, so its centre is a mean and needn't be a level. Weight in a distant band can pull a mark far out, and the centre too.", "Densities of states are of both spins, and are converged to about 5%, except beside narrow peaks and in dips. Those at the Fermi level are averaged over about 0.1 eV, so beside a steep edge they take in its tail.", "The rest of the states lies in shells that aren't named, such as most elements' outer s, or in no orbital, as between the atoms. Most metals' empty p shells aren't projected on, so their neighbours' counts and shares take in part of that weight.", "The remaining notes are on the crystal's structure and ground state.", "r²SCAN can give a metal moments that are too large, or that the real one lacks, and can choose the wrong order."], "structure": {"cell": {"a": 3.962, "c": 38.84}, "sites": [["Mn", "6c", 0, 0, 0.1254], ["Mn", "6c", 0, 0, 0.3751], ["Co", "6c", 0, 0, 0.0642], ["Co", "6c", 0, 0, 0.1875], ["Co", "6c", 0, 0, 0.3109], ["Co", "6c", 0, 0, 0.4379], ["Ga", "3a", 0, 0, 0], ["Si", "3b", 0, 0, 0.5], ["Si", "6c", 0, 0, 0.2498]], "relaxed_in": "r²SCAN", "starting_structure": "a calculated one, made by putting other elements into a structure from the Materials Project or the Crystallography Open Database and relaxing it with the learned potential PET-OMat"}, "values": {"filled_shells": {"Mn 3d": {"electrons_per_atom": 5.8, "centre_eV": -2.4, "lower_mark_eV": -4.8, "upper_mark_eV": -0.8}, "Co 3d": {"electrons_per_atom": 8.0, "centre_eV": -2.04, "lower_mark_eV": -4.2, "upper_mark_eV": -0.8}, "Ga 4s": {"electrons_per_atom": 1.2, "centre_eV": -7.74, "lower_mark_eV": -9.3, "upper_mark_eV": -3.6}, "Ga 4p": {"electrons_per_atom": 2.7, "centre_eV": -3.87, "lower_mark_eV": -6.6, "upper_mark_eV": -1.3}, "Si 3p": {"electrons_per_atom": 3.2, "centre_eV": -4.69, "lower_mark_eV": -6.7, "upper_mark_eV": -1.8}}, "states_at_the_fermi_level_per_eV_per_atom": 0.36, "mean_states_per_eV_per_atom_in_ranges_from_the_fermi_level": {"−1.5 to 0 eV": 1.49, "−0.3 to 0 eV": 0.42, "0 to 0.3 eV": 0.28, "0 to 1.5 eV": 0.21}, "shares_at_the_fermi_level_percent": {"Co 3d": 50, "Mn 3d": 31, "Si 3p": 8, "Ga 4p": 2, "the rest": 8}, "states_at_the_fermi_level_per_eV_per_atom_of_its_element": {"Mn 3d": 0.45, "Co 3d": 0.36, "Ga 4s": 0.018, "Ga 4p": 0.14, "Si 3p": 0.15}}, "ground_state": {"method": "r²SCAN", "program": "our DFT code", "energy_above_hull_meV_per_atom": 0, "magnetic_order": "ferromagnetic"}, "notes_on_the_results": {"notes": ["Within 1.5 eV of the Fermi level the density of states, per eV and atom and averaged over about 0.1 eV, is highest (3.09) at −1.25 eV. It stays above half of that from −1.93 to −0.93 eV, which reaches beyond those 1.5 eV. Within 1.5 eV of the Fermi level it is lowest (0.16) at +1.25 eV."]}, "run_times": {"this_property": ["Our DFT code, r²SCAN single point with density of states (16 atoms, 10×10×10 k-mesh, 19×19×19 k-mesh for the density of states, spin-polarised): 3.3 min on 16 vCPUs (AMD EPYC)."]}}